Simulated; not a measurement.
{"formula": "Cd2ZnSe3", "space_group": "Imm2", "property": "point defect", "of": {"defect": "interstitial H"}, "method": {"name": "HSE06 supercell at one k-point, with the atoms held where r²SCAN+rVV10 left them after a search in PBEsol, and corrected for its size", "program": "VASP 6.6.1, with our DFT code for the band gap and the permittivities, and pydefect 0.10.1 for the correction", "known_error": "Hydrogen's levels were 0.09 eV from measured ones on average in eight semiconductors."}, "notes": ["Charges from +1 to −1 were calculated, in a supercell of 48 atoms whose images lie 10.3 Å apart. There, at one mean-value k-point, away from Γ, VASP relaxed twelve defect structures with PBEsol, and then, with r²SCAN+rVV10, the best at each charge that the defect held. A relaxation stops, often at its first step in the second functional, once it is predicted to gain under 4 meV more in the first or 8 meV in the second, and that gain is counted. One that runs out of steps may have up to 50 meV left. The size correction (after Kumagai and Oba) uses a static permittivity of 9.7 to 9.9 by axis.", "Only its likeliest places were calculated, so a lower one may have been missed. Only the nearest neighbours are listed, so longer bonds may be left out.", "The remaining notes are on the crystal's structure and ground state.", "The gap in r²SCAN+rVV10 is typically 20 to 30% too narrow, by our tests."], "caution": "Some of these results are doubtful; see the notes after them.", "structure": {"cell": {"a": 4.179, "b": 12.61, "c": 5.976}, "sites": [["Cd", "4d", 0, 0.3367, 0], ["Zn", "2a", 0, 0, 0.0014], ["Se", "2b", 0, 0.5, 0.7237], ["Se", "4d", 0, 0.1586, 0.7676]], "relaxed_in": "r²SCAN+rVV10", "starting_structure": "a calculated one from the Alexandria database"}, "values": {"host_band_gap_eV": 1.71, "stable_charges": [1, -1], "further_charges_may_be_stable": true, "transition_levels": [{"charges": "+1/-1", "above_valence_band_eV": 1.68, "below_conduction_band_eV": 0.03}]}, "ground_state": {"method": "r²SCAN+rVV10", "program": "our DFT code", "energy_above_hull_meV_per_atom": 8, "magnetic_order": "none"}, "notes_on_the_results": {"notes": ["VASP then ran HSE06 on three of the defect's structures and on the perfect cell, with the atoms held. Those are the states that were stable in r²SCAN or might become so, and the hybrid hasn't tested any other charge. The valence-band top is the perfect cell's highest level, moved by r²SCAN's step from its k-point to the true top, and the gap of 1.7 eV is HSE06's by our DFT code.", "As the Fermi level rises through the gap, the defect's charge goes from +1 to −1. (+1/−1) lies 1.68 eV above the valence-band top and 0.03 eV below the conduction-band bottom. It takes more than one electron at once, but there the charge 0 lies 0.01 eV higher by a hydrogen-like estimate, so near that a negative U isn't shown.", "Counting from the valence-band top, the study from r²SCAN+rVV10's energies, in the same gap, has (+1/−1) at 1.48 eV.", "At a charge of +1, it has 1 Se at 1.49 Å, and one Zn atom has moved 0.8 Å away from it. At a charge of −1, it has 1 Zn at 1.71 Å and 2 Cd at 2.26 to 2.30 Å, and one Zn atom has moved 0.8 Å towards it.", "The level (+1/−1) lies so near the conduction-band bottom that the charge −1 may not be stable."]}, "run_times": {"this_property": ["Our DFT code, r²SCAN single point, 2 runs (6 atoms): 7 s (64 k-points) and 7 s (243 k-points) on 4 vCPUs.", "Our DFT code, r²SCAN single point with band energies (6 atoms, 64 k-points, bands at 78 k-points): 6 s on 16 vCPUs (AMD EPYC).", "Our DFT code, r²SCAN single point with band energies, 2 runs (6 atoms, bands at 4 k-points): 8 s (64 k-points) and 11 s (135 k-points) on 4 vCPUs.", "Our DFT code, HSE06 single point (6 atoms, 135 k-points): 52 s on 16 vCPUs (AMD EPYC).", "Our DFT code, r²SCAN DFPT Γ-point phonons, permittivity and Born charges with their ground state (6 atoms, 144 k-points, 576-point k-mesh for the density and further k-points of its own for the field's response): 87 s on 16 vCPUs (AMD EPYC).", "pydefect, finite-size charge corrections, 18 runs: 2 to 3 s each on 4 vCPUs, summing to 50 s.", "Its runs, timed or not, include those on the perfect crystal, and the semilocal search for the defect's structures."]}}